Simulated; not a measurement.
{"formula": "SbPoCl", "space_group": "P6_3mc", "property": "effective masses", "method": {"name": "r²SCAN+rVV10 without spin–orbit coupling or phonons, as the bare bands' conductivity masses, averaged over each edge's carriers at 300 K", "program": "The DFT code and BoltzTraP2 26.3.1", "known_error": "In our tests on two lead chalcogenides, of whose gaps spin–orbit coupling takes much, masses without it were about four times the measured ones or more."}, "notes": ["A carrier's mass is the harmonic mean over directions.", "The distance to the next band is the least at one k-point, among the states within 0.1 eV of the edge.", "The remaining notes are on the crystal's structure and ground state.", "Nearly all the compounds of Po from which the hull is built are copies of like elements' compounds, so a missing competing phase is likelier than usual.", "The ground state's two gaps alone don't show whether spin–orbit coupling has inverted the bands.", "Without spin–orbit coupling, the gap in r²SCAN+rVV10 of a compound of Pb, Bi or Po can be far wider than the real one, as it is in PbTe and Bi₂Te₃.", "With spin–orbit coupling a gap in r²SCAN+rVV10 is usually too narrow, unless the bands are inverted, so it needn't be nearer the real one than the gap without."], "caution": "Some of these results are doubtful; see the notes after them.", "values": {"electron_mass_mₑ": 0.13, "electron_masses_by_direction_mₑ": {"in the ab plane": 0.11, "along c": 0.2}, "electron_density_of_states_mass_mₑ": 0.12, "effective_density_of_conduction_states_at_300_K_per_cm3": 1.1e+18, "conduction_bottom_at": "Γ", "distance_to_the_next_conduction_band_eV": 0.68, "hole_mass_mₑ": 0.3, "hole_masses_by_direction_mₑ": {"in the ab plane": 0.45, "along c": 0.18}, "hole_density_of_states_mass_mₑ": 0.3, "effective_density_of_valence_states_at_300_K_per_cm3": 4.2e+18, "valence_top_at": "Γ", "distance_to_the_next_valence_band_eV": 0.99}, "structure": {"cell": {"a": 4.219, "c": 12.374}, "sites": [["Sb", "2b", "1/3", "2/3", 0], ["Po", "2b", "1/3", "2/3", 0.3562], ["Cl", "2a", 0, 0, 0.1404]], "relaxed_in": "r²SCAN+rVV10", "starting_structure": "a calculated one, made by putting other elements into a structure from the Materials Project or the Crystallography Open Database, with its cell estimated from like compounds, by learned potentials and a fit to DFT's volumes"}, "ground_state": {"method": "r²SCAN+rVV10", "program": "dft", "energy_above_hull_meV_per_atom": 0, "magnetic_order": "none"}, "notes_on_the_results": {"notes": ["Spin–orbit coupling, which is left out, takes much of HSE06's gap, so the real masses may be far from these, and even several times lighter.", "Spin–orbit coupling may invert these bands, which would make these masses false."]}, "run_times": {"this_property": ["r²SCAN+rVV10 single point with band energies, 4 runs (6 atoms, 192 k-points): from 12 s (bands at 23 k-points) to 26 s (bands at 70 k-points) on 4 vCPUs (AMD EPYC), summing to 68 s.", "r²SCAN+rVV10 single point with band energies, 2 runs (6 atoms, 192 k-points, bands at 320 k-points): 21 to 25 s each on 16 vCPUs.", "BoltzTraP2, band interpolation and Boltzmann transport (6 atoms, 2 bands, 126 irreducible k-points): 11 s on 4 vCPUs (AMD EPYC).", "Together these used 18 vCPU-minutes."]}}